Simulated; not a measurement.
{"formula": "CrZrSe3", "space_group": "R-3", "property": "relaxed structure and formation energy", "method": {"name": "r²SCAN", "program": "dft", "known_error": "On magnetic metals in our tests, it missed measured formation enthalpies by 0.08 eV per atom and volumes by 2% on average. Its competing phases and elements may have used any of our builds. Put on one zero, their energies agreed within 0.13 meV per atom in nine of ten, but about one magnetic run in fifty ended in another state."}, "notes": ["A learned potential took the relaxation's first steps, and DFT finished it. No distortion of lower symmetry was looked for, except any that an order of spins or orbitals brings, so the crystal may be unstable against one.", "The hull is built from a list of measured and predicted phases of these elements, in the same method. Most of those were relaxed by a learned potential and then loosely by DFT, which in a few left the potential's cell as it was.", "In our tests the cohesive energies of 22 transition metals missed by 0.4 eV per atom on average, and a compound carries its elements' errors in proportion.", "The states at the Fermi level are averaged over about 0.1 eV.", "Our list of phases has no other structure of this formula, so none was compared.", "Without a U, r²SCAN can turn an insulating sulfide or selenide with moments into a metal, as r²SCAN did GaV₄S₈ in our tests, though most such metals had no gap in HSE06 either.", "r²SCAN can give a metal moments that are too large, or that the real one lacks, and can choose the wrong order.", "r²SCAN puts the magnetic metals Cr, Fe and Co too low in energy beside many of their compounds, so this crystal's energy above the hull may be too high."], "caution": "Some of these results are doubtful; see the notes after them.", "structure": {"cell": {"a": 6.553, "c": 18.258}, "sites": [["Cr", "6c", 0, 0, 0.1599], ["Zr", "6c", 0, 0, 0.341], ["Se", "18f", 0.0109, 0.3504, 0.4201]], "relaxed_in": "r²SCAN", "before_relaxation": {"source": "a calculated one from the Alexandria database", "space_group": "R-3", "cell": {"a": 6.544, "c": 18.277}, "sites": [["Cr", "6c", 0, 0, 0.1619], ["Zr", "6c", 0, 0, 0.3394], ["Se", "18f", 0.0067, 0.3483, 0.4212]]}}, "values": {"formation_energy_eV_per_atom": -1.179, "energy_above_hull_meV_per_atom": 57, "cohesive_energy_eV_per_atom": 4.53, "band_gap_eV": 0.0, "states_at_fermi_level_per_eV_per_atom": 0.25, "unenhanced_sommerfeld_coefficient_mJ_per_K2_per_mol_of_atoms": 0.6, "density_g_per_cm3": 5.58, "volume_Å3_per_atom": 22.63, "magnetic_order": "ferromagnetic", "kind_of_order_is_decided_in_this_method": true, "net_moment_μB_per_formula_unit": 4.0, "dimensions_of_bonding": 3, "is_polar": false, "nearest_neighbours_Å": {"Cr–Se": 2.57, "Zr–Se": 2.68}, "neighbours": {"Cr": "6 Se (3 at 2.57 and 3 at 2.62 Å) and 1 Zr at 3.31 Å [CrSe₆ octahedron, angles 86 to 96°]", "Zr": "6 Se (3 at 2.68 and 3 at 2.71 Å) and 1 Cr at 3.31 Å [ZrSe₆ octahedron, angles 84 to 94°]", "Se": "2 Cr at 2.57 and 2.62 Å and 2 Zr at 2.68 and 2.71 Å"}, "shortest_distances_of_other_pairs_Å": {"Cr–Cr": 3.79, "Zr–Zr": 3.79}, "lowest_mixture_of_other_formulas": [{"formula": "ZrSe2", "space_group": "P-3m1", "share_of_atoms": 0.6, "formation_energy_eV_per_atom": -1.577, "structure_is_from": "the Materials Project"}, {"formula": "Cr3Se4", "space_group": "C2/m", "share_of_atoms": 0.35, "formation_energy_eV_per_atom": -0.826, "structure_is_from": "the Materials Project"}, {"formula": "Cr", "share_of_atoms": 0.05}], "energy_above_that_mixture_meV_per_atom": 57}, "notes_on_the_results": {"notes": ["Through its 6 Se, Cr shares a face with 1 Zr, edges with 3 Cr, and corners with 9 Zr. Through its 6 Se, Zr shares a face with 1 Cr, edges with 3 Zr, and corners with 9 Cr.", "The formation energy is relative to antiferromagnetic bcc Cr, ω-Zr (lower in r²SCAN than its usual form) and trigonal Se.", "The Cr ions lie on a symmetry axis and, by a rough count from the net moment, may have their d level partly filled, and no run started from a Jahn–Teller distortion that alternates from ion to ion. So r²SCAN could have missed a gap that needs such a distortion, or an order of the orbitals or charges.", "It has no gap, as the valence and conduction bands overlap, by at least 0.45 eV."]}, "run_times": {"relaxation_and_ground_state": ["The learned potential PET-OMat, first guess at the structure, which DFT may not use (10 atoms): 8 s on 4 vCPUs (AMD EPYC).", "r²SCAN single point (10 atoms, 50 k-points, spin-polarised): 10 s on 4 vCPUs (AMD EPYC).", "r²SCAN single point, 13 runs (spin-polarised): from 5 s (10 atoms, 6×6×6 k-mesh, light settings) to 79 s (20 atoms, 200 k-points) on 16 vCPUs (AMD EPYC), summing to 4.3 min.", "r²SCAN relaxation, 2 runs (spin-polarised): 17 s (10 atoms, 200 k-points, 6 steps) and 51 s (20 atoms, 90 k-points, 5 steps) on 16 vCPUs (AMD EPYC).", "r²SCAN single point with band energies, 5 runs (10 atoms, 432 k-points, spin-polarised): from 12 s (bands at 18 k-points) to 26 s (bands at 172 k-points) on 16 vCPUs (AMD EPYC), summing to 90 s.", "Together these used 1.9 vCPU-hours."]}}